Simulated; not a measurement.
{"formula": "Y2Cr4Co3C3", "space_group": "C2/c", "property": "orbital make-up of the electronic states", "method": {"name": "r²SCAN, with Löwdin's projections of the states", "program": "our DFT code", "known_error": "In our tests on 61 crystals, our DFT code and VASP agreed within 0.05 eV on a centre and 1 point on a share nine times in ten, but another choice of orbitals often changes a share by 10 to 60% of itself, and typically moves a centre by 0.1 eV, or by 0.3 for an early metal's d and 0.7 for a metal's p."}, "notes": ["Our DFT code projects the states on free atoms' orbitals, made orthogonal by Löwdin's method, and our own script averages over energy, so counts and shares are approximate.", "A shell's centre is the mean energy of the middle 80% of its filled states, over all its element's atoms, and its marks are the means around their 10% and 90% points. Its count includes its share of the bonds, so a formally empty shell has one too.", "Energies are from the Fermi level, and states are counted down to −12 eV, or −17 for Y 4d, Cr 3d and C 2p. A shell may have gaps between its marks, so its centre is a mean and needn't be a level. Weight in a distant band can pull a mark far out, and the centre too.", "Densities of states are of both spins, and are converged to about 5%, except beside narrow peaks and in dips. Those at the Fermi level are averaged over about 0.1 eV, so beside a steep edge they take in its tail.", "The rest of the states lies in shells that aren't named, such as most elements' outer s, or in no orbital, as between the atoms. Most metals' empty p shells aren't projected on, so their neighbours' counts and shares take in part of that weight.", "The d shell of Y is wide enough to take in part of the neighbours' states, so its weight in the filled states and at the Fermi level can be too high.", "The remaining notes are on the crystal's structure and ground state.", "r²SCAN puts the magnetic metals Cr, Fe and Co too low in energy beside many of their compounds, so one that has been made can seem unstable, most of all where that element is among its competing phases.", "r²SCAN can give a metal moments that are too large, or that the real one lacks, and can choose the wrong order."], "structure": {"cell": {"a": 8.942, "b": 5.186, "c": 13.483, "beta": 103.63}, "sites": [["Y", "8f", 0.0357, 0.0802, 0.8741], ["Cr", "8f", 0.1101, 0.4046, 0.0765], ["Cr", "8f", 0.2293, 0.4224, 0.4237], ["Co", "4e", 0, 0.4197, 0.25], ["Co", "8f", 0.2499, 0.3368, 0.7503], ["C", "4c", 0.25, 0.25, 0], ["C", "8f", 0.0901, 0.2703, 0.5]], "relaxed_in": "r²SCAN", "starting_structure": "a calculated one from the Open Quantum Materials Database"}, "values": {"filled_shells": {"Y 4d": {"electrons_per_atom": 2.2, "centre_eV": -2.83, "lower_mark_eV": null, "upper_mark_eV": -0.6}, "Cr 3d": {"electrons_per_atom": 5.0, "centre_eV": -2.31, "lower_mark_eV": -5.7, "upper_mark_eV": -0.5}, "Co 3d": {"electrons_per_atom": 7.7, "centre_eV": -2.49, "lower_mark_eV": -3.9, "upper_mark_eV": -0.9}, "C 2p": {"electrons_per_atom": 3.2, "centre_eV": -4.08, "lower_mark_eV": -5.6, "upper_mark_eV": -2.3}}, "states_at_the_fermi_level_per_eV_per_atom": 0.53, "mean_states_per_eV_per_atom_in_ranges_from_the_fermi_level": {"−1.5 to 0 eV": 0.99, "−0.3 to 0 eV": 0.57, "0 to 0.3 eV": 0.56, "0 to 1.5 eV": 0.75}, "shares_at_the_fermi_level_percent": {"Cr 3d": 56, "Co 3d": 25, "Y 4d": 7, "C 2p": 4, "the rest": 8}, "states_at_the_fermi_level_per_eV_per_atom_of_its_element": {"Y 4d": 0.21, "Cr 3d": 0.9, "Co 3d": 0.54, "C 2p": 0.091}}, "ground_state": {"method": "r²SCAN", "program": "our DFT code", "energy_above_hull_meV_per_atom": 136, "magnetic_order": "ferromagnetic"}, "notes_on_the_results": {"notes": ["Part of Y 4d lies far down, among the s bands, which pull its lower mark down to −7.8 eV, so that isn't given as a value.", "Within 1.5 eV of the Fermi level the density of states, per eV and atom and averaged over about 0.1 eV, is highest (1.31) at −1.25 eV. It stays above half of that from −2.03 to −0.28 eV, which reaches beyond those 1.5 eV. Within 1.5 eV of the Fermi level it is lowest (0.51) at −0.10 eV."]}, "run_times": {"this_property": ["Our DFT code, r²SCAN single point with density of states (24 atoms, 8×8×8 k-mesh, 15×15×15 k-mesh for the density of states, spin-polarised): 25 min on 16 vCPUs (Intel Xeon)."]}}